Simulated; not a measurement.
{"formula": "CsRbFeCl4", "space_group": "P-1", "property": "band gap", "method": {"name": "HSE06, without phonons or spin–orbit coupling", "program": "dft", "known_error": "In our tests on 44 magnetic insulators of 3d metals, HSE06 missed the measured gap, mostly an edge of absorption, by 0.7 eV on average, and was usually too wide."}, "notes": ["Whether the gap is direct is judged in the zone of the magnetic cell, which is twice as large as the crystal's primitive cell and folds its bands.", "Excitations within a partly filled d shell can absorb light far below this gap.", "The remaining notes are on the crystal's structure and ground state.", "r²SCAN+U+rVV10 can choose the wrong magnetic order, or give one to a crystal that really has none.", "With a U, an order of the d orbitals can distort a crystal far more than it really does."], "values": {"band_gap_eV": 3.65, "gap_type": "direct", "least_direct_gap_eV": 3.65, "sizes_of_the_largest_moments_within_atomic_spheres_μB": {"Fe": 3.47}}, "structure": {"cell": {"a": 6.533, "b": 7.194, "c": 9.599, "alpha": 90.45, "beta": 106.15, "gamma": 90.38}, "sites": [["Cs", "2i", 0.2447, 0.2509, 0.1009], ["Rb", "2i", 0.1702, 0.7551, 0.4749], ["Fe", "2i", 0.3927, 0.2546, 0.7242], ["Cl", "2i", 0.2214, 0.512, 0.7756], ["Cl", "2i", 0.2301, 0.9913, 0.7806], ["Cl", "2i", 0.2523, 0.7538, 0.1558], ["Cl", "2i", 0.3139, 0.2526, 0.4701]], "relaxed_in": "r²SCAN+U+rVV10 (U = 2.5 eV on Fe)", "starting_structure": "a calculated one from the Alexandria database"}, "ground_state": {"method": "r²SCAN+U+rVV10", "program": "dft", "energy_above_hull_meV_per_atom": 31, "band_gap_eV": 2.94, "magnetic_order": "antiferromagnetic"}, "notes_on_the_results": {"notes": ["The remaining notes are on the crystal's structure and ground state.", "The crystal's relaxation began in space group P2_1/m with 14 atoms in the primitive cell, and didn't keep that symmetry."]}, "run_times": {"this_property": ["HSE06 single point with band energies (28 atoms, 8 k-points, bands at 4 k-points, spin-polarised): 1.9 min on 32 vCPUs (Intel Xeon)."]}}